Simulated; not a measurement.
{"material": "amorphous C₆₃Si₃₇ at 2.008 g/cm³", "family": "covalent amorphous films", "design": {"base": "C", "second": "Si", "second_percent": 37, "third": null, "third_percent": 0, "fourth": null, "fourth_percent": 0, "packing": 74}, "nominal_atomic_percent": {"C": 63.0, "Si": 37.0}, "method": "One cell of this glass, which learned potentials quenched from the melt and DFT then relaxed. One cell's values scatter about the glass's. Springs hindered gas molecules from forming while it was hot, and where there is Si they also hinder any O from bonding to C or H. The density is an input. So fast a quench leaves far more dangling bonds than a real film has, and the composition may really crystallise or unmix. VASP then calculated the cells in r²SCAN+rVV10 at one k-point, without spin. A cell counts as relaxed if no force is over 0.15 eV/Å. A learned potential proposes how the ions follow a strain or a field, and directions in which it slides are pinned. That can leave one cell's modulus a fifth too high. The moduli are Voigt's averages, an upper bound. Neighbours are counted within 0.4 Å of the sum of their covalent radii but not across four-membered rings, and their means are over the atoms other than hydrogen. The mean bond length averages each kind of bond's median, and leaves out bonds to hydrogen. The formation energy is from the elements' crystals and molecules, whose runs had their own cutoff and k-meshes, with no correction. The electrons' responses are plain r²SCAN's. The spectrum is of independent electrons on a finer mesh, with the empty bands raised by HSE06's shift. The index is at 633 nm, from ε∞ in a finite field, with that spectrum's dispersion. A defect's absorption can pull a cell's index below √ε∞.", "check_against_measurements": {"summary": "Against measurements on deposited films, at their measured densities, this method's mean error, and its root-mean-square error in a change, were: Young's modulus 15% high and 31% (9 cases, and 4 with no value); index 31% high and 76% (10 cases, and 7 with no value); dielectric constant κ 4% low and 23% (13 cases, and 1 with no value). Over amorphous materials of all sorts, they were 1% high and 2% for 50 bond lengths, and 1% high and 13% for 53 coordination numbers. The index did no better than predicting no change. No formation energy or thermal conductivity was compared.", "properties": {"Young's modulus": {"bar": "missed, with an error in a change of 31%, against a bar of 22% and 143% for predicting no change", "least_change_taken_as_resolved": "37%"}, "dielectric constant κ": {"bar": "missed, with an error in a change of 23%, against a bar of 15% and 40% for predicting no change", "least_change_taken_as_resolved": "27%"}, "mean bond length": {"bar": "missed, with an error in a change of 2.7% among films, against a bar of 2% and 22% for predicting no change", "least_change_taken_as_resolved": "4%"}, "mean coordination number": {"bar": "missed, with an error in a change of 13% (15% among films), against a bar of 10% and 69% for predicting no change", "least_change_taken_as_resolved": "17%"}}, "failed": {"refractive index": "an error in a change of 76%, against a bar of 3.5% and 18% for predicting no change"}}, "atoms_in_the_cell": {"C": 63, "Si": 37}, "density_g_per_cm3": 2.008, "youngs_modulus_gpa": 142.94, "mean_coordination": 3.38, "mean_bond_length_angstrom": 1.806, "formation_energy_ev_per_atom": 0.501, "pressure_gpa": -6.49, "bulk_modulus_gpa": 81.349, "shear_modulus_gpa": 59.206, "hse06_gap_between_levels_at_gamma_ev": 0.533, "failures": ["It gave no response to a field. Its gap in r²SCAN is under 0.25 eV, which is too narrow for a finite field."], "structure_from_the_learned_potential": {"cubic_cell_side_angstrom": 11.409, "positions_angstrom": {"C": [[9.32, 5.269, 10.885], [3.021, 11.181, 0.74], [7.7, 2.613, 6.723], [5.865, 11.242, 10.723], [0.617, 11.357, 1.452], [8.777, 10.054, 7.471], [0.414, 2.097, 3.411], [7.265, 11.09, 10.773], [1.499, 2.813, 9.801], [5.094, 9.204, 3.699], [10.852, 4.417, 1.798], [8.73, 6.094, 8.62], [5.791, 0.408, 2.257], [2.13, 2.832, 0.799], [9.021, 0.877, 1.747], [4.822, 8.392, 2.534], [6.217, 3.017, 6.821], [4.917, 8.896, 1.199], [4.402, 6.618, 8.955], [9.406, 4.904, 8.045], [8.485, 9.322, 1.938], [2.273, 3.085, 6.452], [7.842, 4.917, 2.287], [8.663, 6.253, 10.121], [0.174, 10.867, 0.162], [1.159, 2.692, 11.174], [4.309, 6.103, 1.826], [9.931, 11.231, 4.205], [5.59, 0.33, 5.1], [5.851, 1.273, 8.632], [8.115, 1.473, 7.547], [1.997, 0.239, 1.667], [0.962, 2.7, 6.637], [7.91, 11.319, 9.422], [8.113, 7.416, 10.751], [5.163, 0.392, 9.556], [7.29, 0.98, 8.544], [2.797, 3.29, 9.513], [5.328, 2.342, 7.78], [8.083, 10.039, 8.651], [9.9, 3.625, 4.773], [10.191, 4.328, 10.284], [1.202, 10.784, 10.563], [3.281, 3.555, 0.498], [3.545, 3.911, 10.562], [10.223, 10.739, 11.15], [8.198, 7.236, 7.972], [8.565, 8.322, 4.91], [4.506, 6.572, 0.488], [4.645, 8.836, 4.96], [3.639, 2.876, 3.372], [2.585, 10.779, 10.877], [4.224, 5.371, 5.521], [4.42, 7.056, 2.842], [7.635, 5.183, 5.239], [6.958, 2.417, 3.696], [10.234, 4.078, 8.87], [7.304, 2.626, 0.518], [4.751, 7.949, 0.156], [10.883, 0.791, 8.437], [1.451, 4.867, 4.148], [8.143, 6.403, 2.465], [10.166, 0.521, 5.357]], "Si": [[3.902, 7.041, 4.648], [4.409, 5.534, 10.376], [1.086, 11.131, 8.78], [8.66, 10.688, 0.742], [8.645, 8.4, 6.677], [5.988, 4.805, 6.109], [4.904, 8.279, 9.647], [6.513, 4.199, 1.216], [10.977, 3.416, 0.289], [4.718, 10.331, 6.174], [7.425, 8.366, 9.29], [4.276, 4.144, 1.962], [1.426, 6.637, 4.081], [8.161, 7.762, 1.194], [9.569, 0.31, 7.098], [7.301, 1.519, 2.056], [2.067, 1.971, 2.523], [3.725, 10.603, 9.286], [4.336, 5.487, 7.528], [9.401, 5.268, 1.356], [11.148, 2.166, 5.161], [2.915, 4.025, 4.862], [3.602, 3.279, 7.854], [8.143, 6.746, 4.275], [8.581, 9.801, 3.743], [6.752, 1.723, 5.364], [4.899, 10.851, 0.915], [9.7, 0.465, 9.872], [8.089, 3.893, 3.86], [0.154, 2.607, 8.391], [10.704, 0.688, 2.662], [6.274, 10.646, 3.687], [9.095, 2.0, 0.242], [5.114, 1.65, 3.558], [11.375, 3.976, 3.461], [8.912, 4.217, 6.29], [6.87, 3.599, 10.39]]}}, "structure_relaxed_by_dft": {"cubic_cell_side_angstrom": 11.409, "positions_angstrom": {"C": [[9.249, 5.253, 10.887], [3.029, 11.171, 0.733], [7.673, 2.61, 6.714], [5.895, 11.191, 10.72], [0.615, 11.349, 1.466], [8.777, 10.058, 7.485], [0.411, 2.107, 3.41], [7.276, 11.055, 10.789], [1.502, 2.836, 9.803], [5.095, 9.227, 3.701], [10.835, 4.412, 1.776], [8.692, 6.121, 8.625], [5.785, 0.415, 2.226], [2.12, 2.84, 0.802], [9.027, 0.885, 1.732], [4.849, 8.389, 2.537], [6.219, 3.019, 6.885], [4.922, 8.889, 1.201], [4.434, 6.569, 8.979], [9.37, 4.925, 8.036], [8.476, 9.309, 1.943], [2.288, 3.073, 6.437], [7.817, 4.885, 2.296], [8.625, 6.275, 10.13], [0.173, 10.839, 0.179], [1.15, 2.743, 11.178], [4.363, 6.086, 1.836], [9.924, 11.23, 4.206], [5.581, 0.327, 5.096], [5.873, 1.235, 8.643], [8.146, 1.532, 7.603], [2.001, 0.239, 1.654], [0.958, 2.728, 6.641], [7.931, 11.324, 9.443], [8.081, 7.435, 10.754], [5.202, 0.321, 9.509], [7.334, 1.024, 8.599], [2.826, 3.263, 9.515], [5.332, 2.31, 7.768], [8.086, 10.048, 8.682], [9.876, 3.641, 4.775], [10.177, 4.358, 10.278], [1.195, 10.76, 10.569], [3.289, 3.545, 0.488], [3.572, 3.885, 10.557], [10.236, 10.654, 11.16], [8.158, 7.267, 7.987], [8.507, 8.327, 4.909], [4.56, 6.544, 0.494], [4.65, 8.828, 4.972], [3.657, 2.87, 3.368], [2.578, 10.775, 10.86], [4.178, 5.369, 5.543], [4.473, 7.045, 2.858], [7.586, 5.171, 5.221], [6.974, 2.394, 3.686], [10.227, 4.113, 8.868], [7.334, 2.642, 0.432], [4.761, 7.933, 0.162], [10.889, 0.806, 8.456], [1.456, 4.896, 4.095], [8.152, 6.384, 2.463], [10.142, 0.546, 5.36]], "Si": [[3.874, 7.023, 4.632], [4.598, 5.445, 10.388], [1.112, 11.224, 8.829], [8.684, 10.668, 0.77], [8.569, 8.428, 6.67], [5.951, 4.755, 6.074], [4.906, 8.261, 9.651], [6.512, 4.14, 1.251], [10.947, 3.426, 0.269], [4.687, 10.337, 6.172], [7.372, 8.389, 9.311], [4.279, 4.126, 1.963], [1.446, 6.685, 4.013], [8.131, 7.759, 1.194], [9.554, 0.331, 7.114], [7.302, 1.525, 2.015], [2.067, 1.982, 2.523], [3.716, 10.571, 9.261], [4.381, 5.48, 7.532], [9.351, 5.253, 1.367], [11.131, 2.191, 5.153], [2.894, 4.023, 4.838], [3.615, 3.261, 7.847], [8.096, 6.736, 4.274], [8.557, 9.802, 3.737], [6.831, 1.656, 5.336], [4.892, 10.825, 0.908], [9.734, 0.424, 9.904], [8.1, 3.88, 3.873], [0.151, 2.661, 8.397], [10.703, 0.695, 2.664], [6.271, 10.674, 3.673], [9.072, 1.993, 0.212], [5.127, 1.65, 3.53], [11.383, 3.989, 3.448], [8.879, 4.25, 6.291], [6.948, 3.84, 10.399]]}}, "run_times": ["melt and quenches on learned NEPs in LAMMPS, and an anneal on PET-MAD-S 1.6, 6 runs (100 atoms): 5,046 to 6,184 s each on 4 vCPUs (AMD EPYC).", "r²SCAN+rVV10 relaxation in VASP, 4 runs (100 atoms): 289 to 945 s each on 16 vCPUs (AMD EPYC, Intel Xeon).", "r²SCAN response to a field in VASP, with no result, 3 runs: 84 to 101 s each on 16 vCPUs (AMD EPYC).", "r²SCAN+rVV10 elastic constants in VASP, 4 runs (100 atoms): 840 to 1,171 s each on 16 vCPUs (AMD EPYC).", "HSE06 levels in VASP, 4 runs (100 atoms): 87 to 165 s each on 16 vCPUs (AMD EPYC).", "r²SCAN optical spectrum in VASP, 4 runs (100 atoms): 296 to 718 s each on 16 vCPUs (AMD EPYC, Intel Xeon).", "r²SCAN response to a field in VASP (100 atoms): 1,817 s on 16 vCPUs (Intel Xeon).", "a step, with no result: 11,149 s on 16 vCPUs (AMD EPYC)."]}